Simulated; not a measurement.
{"formula": "MgSc2HfN4", "space_group": "P2/m", "property": "infrared spectrum", "method": {"name": "r²SCAN, from the harmonic vibrations at Γ and the Born charges", "program": "dft", "known_error": "In our tests of r²SCAN on 200 measured infrared and Raman lines of 41 crystals, half of the frequencies were within 1.6% and nine in ten within 7%, soft ones worst, but no intensity was compared with a measurement."}, "notes": ["By symmetry, the optical modes are 4Ag + 2Bg, seen in Raman spectra alone; and 5Au + 10Bu, seen in infrared spectra alone.", "Only a few kinds of bond are examined in naming a mode's motion, so it may also stretch others.", "The lines are at their harmonic, transverse frequencies. Stability away from Γ wasn't calculated. Intensities are areas, averaged over directions and for a mole of the formula as it's written. A relative one has the largest as 100, and is null where symmetry forbids the line. Brackets give the direction of the field that is absorbed. Only the main shares of the kinetic energy are given.", "The values leave out spin–orbit coupling."], "caution": "Some of these results are doubtful; see the notes after them.", "structure": {"cell": {"a": 5.462, "b": 3.182, "c": 5.478, "beta": 109.05}, "sites": [["Mg", "1a", 0, 0, 0], ["Sc", "1f", 0, 0.5, 0.5], ["Sc", "1g", 0.5, 0, 0.5], ["Hf", "1e", 0.5, 0.5, 0], ["N", "2m", 0.2563, 0, 0.754], ["N", "2n", 0.2582, 0.5, 0.2519]], "relaxed_in": "r²SCAN", "starting_structure": "a calculated one from the Alexandria database"}, "values": {"infrared_active_lines": 15, "strongest_line_cm-1": null}, "ground_state": {"method": "r²SCAN", "program": "dft", "energy_above_hull_meV_per_atom": 28, "magnetic_order": "none"}, "notes_on_the_results": {"notes": ["In r²SCAN the least direct gap is only 0.15 eV, under our limit of 0.3 eV, below which the response to a field may not be converged. So the spectrum's numbers are only as calculated, and none but the number of lines counts as a value.", "The second strongest line, at 230 cm⁻¹, is 83% as strong as the strongest, so a small error could make them change places.", "The Born charges, as means over directions and each element's atoms, are 2.05 for Mg, 4.12 for Sc, 6.00 for Hf and −4.07 for N. A line's dipole needn't follow from the mean Born charges, since their principal values run from 3.02 to 5.40 for Sc and from −4.99 to −3.20 for N.", "The remaining notes are on the crystal's structure and ground state.", "In r²SCAN, a gap as narrow as this crystal's is often half the real one, or less."]}, "run_times": {"this_property": ["r²SCAN DFPT Γ-point phonons, permittivity and Born charges with their ground state (8 atoms, 420 k-points, further k-points of its own for the field's response): 89 s on 16 vCPUs (Intel Xeon)."]}}